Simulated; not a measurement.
{"formula": "La4RuAg", "space_group": "C2/c", "property": "electric field gradients and quadrupole couplings", "method": {"name": "r²SCAN", "program": "dft", "known_error": "In our tests on 74 crystals, 83 quadrupole couplings of various elements lay typically 10% from the measured ones, and within 25% four times in five, though small ones can be far off."}, "notes": ["The gradients are for atoms at rest. Vzz is the tensor's principal value of largest size. A coupling is the size of eQVzz/h, for the isotope's tabulated quadrupole moment Q (Stone, IAEA, INDC(NDS)-0833, 2021). A site's number counts its element's sites in the structure's order."], "caution": "Some of these results are doubtful; see the notes after them.", "values": {"sites": {"La1": {"Vzz_1e21_V_per_m2": 11.0, "asymmetry": 0.59, "Vzz_axis": "at 16° to its shortest bond (to Ru)", "isotope": "139La", "quadrupole_coupling_size_MHz": 54.7, "highest_NQR_line_MHz": 11.3}, "La2": {"Vzz_1e21_V_per_m2": -5.45, "asymmetry": 0.65, "Vzz_axis": "at 56° to its shortest bond (to Ru)", "isotope": "139La", "quadrupole_coupling_size_MHz": 27.1, "highest_NQR_line_MHz": 5.56}, "Ru": {"Vzz_1e21_V_per_m2": -8.83, "asymmetry": 0.54, "isotope": "101Ru", "quadrupole_coupling_size_MHz": 98.2, "highest_NQR_line_MHz": 28.0}, "Ag": {"Vzz_1e21_V_per_m2": -2.15, "asymmetry": 0.92}}}, "structure": {"cell": {"a": 9.378, "b": 14.822, "c": 7.052, "beta": 126.3}, "sites": [["La", "8f", 0.1599, 0.2169, 0.163], ["La", "8f", 0.2337, 0.0359, 0.7418], ["Ru", "4e", 0, 0.0982, 0.25], ["Ag", "4e", 0, 0.6215, 0.25]], "relaxed_in": "r²SCAN", "starting_structure": "a calculated one from the Alexandria database"}, "ground_state": {"method": "r²SCAN", "program": "dft", "energy_above_hull_meV_per_atom": 80, "magnetic_order": "none"}, "notes_on_the_results": {"notes": ["At Ru and Ag, a coarser mesh of k-points may change the gradient by up to a quarter, or by 0.04 × 10²¹ V/m² where it is small.", "Where the asymmetry is near 1, Vzz's sign and axis say little.", "The remaining notes are on the crystal's structure and ground state.", "Another structure of this formula, one from Alexandria in space group F-43m, lies 61 meV per atom below the crystal."]}, "run_times": {"this_property": ["r²SCAN single point with electric field gradients, 2 runs (12 atoms): 30 s (252 k-points) and 37 s (504 k-points) on 16 vCPUs (Intel Xeon)."]}}